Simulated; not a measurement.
{"formula": "BaCuScS3", "space_group": "Cmcm", "property": "Seebeck coefficient against doping and temperature", "of": {"carriers": "electrons"}, "method": {"name": "Boltzmann equation at a constant relaxation time, on HSE06's bands with spin–orbit coupling, as our own script fitted them to its levels and r²SCAN's", "program": "The DFT code and BoltzTraP2 26.3.1", "known_error": "In our only tests with gaps over 1 eV in r²SCAN, on three oxides and TiCoSb, whose gaps reach 2.2 eV, it fell short of all 14 measured coefficients, typically by a third. Our checks add no k-points between the lines that a note describes, so a value can occasionally be off by several times what they show, above all where many bands cross near an edge, as in a supercell."}, "notes": ["Each mass is that of one parabolic band with as many electrons and the same conductivity or Seebeck coefficient.", "The values without an axis are for grains of all orientations side by side.", "While one sign of carrier conducts, the coefficient depends on how the relaxation time changes with energy, and not on its length. The second set of values has scattering in proportion to the density of states, which in doped crystals missed measurements by more, nearly always falling short, and sometimes had the wrong sign.", "The highest power factor is sought among the dopings of 10¹⁷ to 10²¹ per cm³ that give the coefficient the carriers' own sign, and leave the Fermi level within 0.5 eV of the gap.", "Doping only moves the Fermi level in the static crystal's bands, which is crude at 10²¹ per cm³. Phonon drag and polarons are left out, and whether the crystal can be so doped or so heated isn't calculated.", "The remaining notes are on the crystal's structure and ground state.", "r²SCAN puts Cu's and Ag's filled d levels too high, so such a compound's gap is typically 0.6 to 1.1 eV too narrow, and can close."], "structure": {"cell": {"a": 3.894, "b": 13.446, "c": 9.804}, "sites": [["Ba", "4c", 0, 0.256, 0.25], ["Cu", "4c", 0, 0.5329, 0.25], ["Sc", "4a", 0, 0, 0], ["S", "4c", 0, 0.9375, 0.25], ["S", "8f", 0, 0.3732, 0.5544]], "relaxed_in": "r²SCAN", "starting_structure": "a calculated one from the Materials Project"}, "values": {"net_doping_per_cm3": [1e+18, 1e+19, 1e+20, 1e+21], "seebeck_coefficient_microvolt_per_K": {"300 K": [-443, -250, -90, -23], "600 K": [-535, -338, -157, -45], "900 K": [-590, -393, -204, -67]}, "seebeck_coefficient_with_scattering_by_density_of_states_microvolt_per_K": {"300 K": [-398, -207, -60, -2], "600 K": [-485, -289, -114, -11], "900 K": [-536, -339, -153, -22]}, "seebeck_coefficient_by_axis_microvolt_per_K": {"a": {"300 K": [-444, -251, -92, -27], "600 K": [-537, -341, -160, -53], "900 K": [-595, -397, -209, -77]}, "b": {"300 K": [-443, -250, -89, -12], "600 K": [-532, -336, -153, -23], "900 K": [-582, -385, -194, -34]}, "c": {"300 K": [-440, -247, -88, -20], "600 K": [-531, -334, -153, -39], "900 K": [-585, -387, -199, -58]}}, "conductivity_over_relaxation_time_1e18_per_ohm_m_s": {"300 K": [0.046, 0.46, 4.5, 37], "600 K": [0.045, 0.45, 4.3, 36], "900 K": [0.043, 0.43, 4.2, 35]}, "conductivity_over_relaxation_time_by_axis_1e18_per_ohm_m_s": {"a": {"300 K": [0.079, 0.79, 7.8, 70], "600 K": [0.078, 0.78, 7.7, 70], "900 K": [0.076, 0.76, 7.5, 69]}, "b": {"300 K": [0.032, 0.32, 3.0, 21], "600 K": [0.03, 0.3, 2.9, 19], "900 K": [0.029, 0.29, 2.8, 18]}, "c": {"300 K": [0.027, 0.27, 2.5, 19], "600 K": [0.026, 0.25, 2.4, 18], "900 K": [0.024, 0.24, 2.3, 18]}}, "undoped_seebeck_coefficient_microvolt_per_K": {"900 K": -229}, "undoped_seebeck_coefficient_with_scattering_by_density_of_states_microvolt_per_K": {"900 K": -604}, "undoped_seebeck_coefficient_by_axis_microvolt_per_K": {"a": {"900 K": -324}, "b": {"900 K": -491}, "c": {"900 K": 174}}, "undoped_conductivity_over_relaxation_time_1e18_per_ohm_m_s": {"900 K": 9.1e-05}, "undoped_conductivity_over_relaxation_time_by_axis_1e18_per_ohm_m_s": {"a": {"900 K": 0.00015}, "b": {"900 K": 5.1e-05}, "c": {"900 K": 6.9e-05}}, "undoped_carriers_of_each_sign_per_cm3": {"900 K": 1300000000000000.0}, "fermi_level_above_the_conduction_band_bottom_eV": {"300 K": [-0.07, 0.0, 0.11, 0.46], "600 K": [-0.19, -0.07, 0.09, 0.45], "900 K": [-0.34, -0.16, 0.05, 0.44]}, "conductivity_mass_in_electron_masses": {"300 K": [0.61, 0.61, 0.63, 0.77], "600 K": [0.63, 0.63, 0.65, 0.79], "900 K": [0.65, 0.66, 0.67, 0.81]}, "seebeck_mass_in_electron_masses": {"300 K": [0.68, 0.68, 0.69, 0.75], "600 K": [0.69, 0.69, 0.7, 0.76], "900 K": [0.71, 0.71, 0.71, 0.76]}, "highest_power_factor_over_relaxation_time_1e10_W_per_m_K2_s": {"300 K": 3.9, "600 K": 11, "900 K": 20}, "doping_at_that_power_factor_per_cm3": {"300 K": 5e+19, "600 K": 2e+20, "900 K": 3e+20}, "seebeck_coefficient_at_that_power_factor_microvolt_per_K": {"300 K": -133, "600 K": -129, "900 K": -134}, "gap_of_these_bands_eV": 1.76}, "ground_state": {"method": "r²SCAN", "program": "dft", "energy_above_hull_meV_per_atom": 0, "magnetic_order": "none"}, "notes_on_the_results": {"notes": ["The bands are r²SCAN's, corrected by a fit to HSE06's own levels at 39 k-points. Near the edges the fit misses a point that is left out of it by about 3 meV, on average.", "The bands have a gap of 1.76 eV, against a gap of 1.06 eV in r²SCAN with spin–orbit coupling.", "Within 0.3 eV of their bottom, the conduction bands have minima at the zone-boundary point k = (0, 1, 0) (one valley). Here k is in the reciprocal axes of the conventional cell. Valleys with a barrier of under 15 meV between them count as one. Where two bands cross, the interpolation can make the crossing look like a valley.", "The sums count the calculated bands' states within 1.2 eV of the band edges, with BoltzTraP2's limit on the Fermi function's argument (fd._FD_XMAX) set to 60. For the second set, our script finds the mean squared velocity at each energy in bins of 0.005 meV, on up to eight randomly shifted k-meshes.", "BoltzTraP2 interpolated the bands from 730 k-points that symmetry leaves distinct, and misses further points near the edges by about 1 meV. The crystal's lattice planes lie up to 9.8 Å apart, so each k-point near a band edge was put on a line of 16 across the zone, at right angles to those planes. As a check, the sums were repeated with lines of half as many, and with a Fourier series that is smoother from one line to the next, each time with other random shifts. That changes the given tables of Seebeck coefficients and conductivities by 2% or less, with a coefficient's size taken as at least 86 μV/K and at most 500.", "The undoped values hang on the gap, and the coefficient above all on the assumption that electrons and holes have the same relaxation time. At 900 K they hold only for a perfect crystal, since a real one's defects can outnumber so few carriers. At 300 and 600 K so few carriers cross the gap that they aren't given."]}, "run_times": {"this_property": ["r²SCAN+SOC single point with band energies, 10 runs (12 atoms, 48 k-points): from 13 s (bands at 7 k-points) to 64 s (bands at 114 k-points) on 16 vCPUs, summing to 5.4 min.", "Gaussian-process model of a hybrid's correction to the bands, 3 runs: 1 s each on 4 vCPUs (Intel Xeon), summing to 3 s.", "HSE06+SOC single point with band energies, 2 runs (12 atoms, 20 k-points, light settings): 2.5 min (bands at 12 k-points) and 3.4 min (bands at 18 k-points) on 16 vCPUs (AMD EPYC).", "BoltzTraP2, band interpolation and Boltzmann transport, 3 runs (12 atoms, 8 bands): from 8 s (387 irreducible k-points) to 13 s (730 irreducible k-points) on 4 vCPUs (AMD EPYC), summing to 33 s.", "BoltzTraP2, band interpolation and search for valleys (12 atoms, 8 bands, 162 irreducible k-points): 3 s on 4 vCPUs (AMD EPYC).", "Together these used 3.1 vCPU-hours."]}}